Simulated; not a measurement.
{"formula": "Ba2ZnGe2O7", "space_group": "P-42_1m", "property": "point defect", "of": {"defect": "La on Ba's site"}, "method": {"name": "DD-RSH-CAM supercell at one k-point, with the atoms held where r²SCAN left them after a search in PBEsol, and corrected for its size", "program": "VASP 6.6.1, with our DFT code for the band gap and the permittivities, and pydefect 0.10.1 for the correction", "known_error": "Seventeen donors' levels were 0.19 eV from measured ones on average, but the six deeper than 0.1 eV were 0.4 off and the worst 1.7."}, "notes": ["Charges from +1 to −1 were calculated, in a supercell of 48 atoms whose images lie 10.1 Å apart. There, at one mean-value k-point, away from Γ, VASP relaxed eleven defect structures with PBEsol, and then, with r²SCAN, the best at each charge that the defect held. A relaxation stops, often at its first step in the second functional, once it is predicted to gain under 4 meV more in the first or 8 meV in the second, and that gain is counted. One that runs out of steps may have up to 50 meV left. The size correction (after Kumagai and Oba) uses a static permittivity of 7.9 to 9.5 by axis.", "VASP then ran DD-RSH-CAM on four of the defect's structures and on the perfect cell, with the atoms held. Those are the states that were stable in r²SCAN or might become so, with any other spin that lay lowest in PBEsol but that neither of the two could hold, and the hybrid hasn't tested any other charge. The valence-band top is the perfect cell's highest level, moved by r²SCAN's step from its k-point to the true top, and the gap of 7.2 eV is DD-RSH-CAM's by our DFT code. DD-RSH-CAM's share of exact exchange falls from 100% at short range to 32% at long range, which is the inverse of the crystal's electronic permittivity, and is half way between at 0.4 Å.", "This La has its usual valence at a charge of +1, so at −1 the last electrons may be trapped on the host's atoms beside it. Only the nearest neighbours are listed, so longer bonds may be left out.", "In our tests on nine oxides of Zn, Cd or main-group metals, DD-RSH-CAM's gap was always wider than the measured one, by 0.7 eV on average. So this gap may be too wide, and levels may lie nearer one edge or both than is given.", "The remaining notes are on the crystal's structure and ground state.", "The gap in r²SCAN is typically 20 to 30% too narrow, by our tests."], "caution": "Some of these results are doubtful; see the notes after them.", "values": {"host_band_gap_eV": 7.24, "stable_charges": [1, -1], "transition_levels": [{"charges": "+1/-1", "above_valence_band_eV": 6.25, "below_conduction_band_eV": 0.99}]}, "structure": {"cell": {"a": 8.364, "c": 5.574}, "sites": [["Ba", "4e", 0.1652, 0.6652, 0.4924], ["Zn", "2a", 0, 0, 0], ["Ge", "4e", 0.3587, 0.8587, 0.0387], ["O", "2c", 0, 0.5, 0.8421], ["O", "4e", 0.3614, 0.8614, 0.7295], ["O", "8f", 0.0798, 0.183, 0.8134]], "relaxed_in": "r²SCAN", "starting_structure": "a calculated one from the Materials Project"}, "ground_state": {"method": "r²SCAN", "program": "our DFT code", "energy_above_hull_meV_per_atom": 0, "magnetic_order": "none"}, "notes_on_the_results": {"notes": ["As the Fermi level rises through the gap, the defect's charge goes from +1 to −1. (+1/−1) lies 6.25 eV above the valence-band top and 0.99 eV below the conduction-band bottom. It takes more than one electron at once (negative U), and there the charge 0 lies 0.75 eV higher.", "Counting from the valence-band top, the study from r²SCAN's energies, in HSE06's gap of 5.0 eV, has (+1/−1) at 4.26 eV. That puts (+1/−1) 0.78 eV below HSE06's conduction-band bottom.", "At a charge of +1, it has 8 O at 2.45 to 2.86 Å, where Ba had 8 O at 2.67 to 3.00 Å. At a charge of −1, it has 7 O at 2.17 to 2.81 Å, where Ba had 8 O at 2.67 to 3.00 Å (of which 1 O is now 3.25 Å away), and lies 0.3 Å off the site, and one O atom has moved 1.3 Å off its site.", "At a charge of −1, DD-RSH-CAM leaves a force of 1.3 eV/Å, net of any in the perfect cell, on an atom, so that state might gain up to some tenths of an eV by relaxing.", "Where La has a partly filled d or f shell, its levels are less sure, since its structures and spins come from semilocal functionals, and a hybrid too can misplace such a shell. At a charge of −1 the extra electrons spread widely from each of the search's usual starting structures that settled in PBEsol, whose conduction band lies too low. So four distorted starting structures were relaxed again at a k-point where that band lies 0.70 eV higher. The lowest structure that kept those electrons localised was relaxed in r²SCAN at the usual k-point, and kept them there too."]}, "run_times": {"this_property": ["Our DFT code, r²SCAN DFPT permittivity and Born charges with their ground state (24 atoms, 24 k-points, further k-points of its own for the field's response): 23 s on 16 vCPUs (AMD EPYC).", "Our DFT code, RPA@r²SCAN dielectric matrix at one q-point with its ground state (24 atoms, 2 k-points, 1,627 empty bands, 150 eV screening cutoff): 56 s on 16 vCPUs (AMD EPYC).", "Our DFT code, DD-RSH-CAM single point (24 atoms, 16 k-points): 95 s on 16 vCPUs (AMD EPYC).", "Our DFT code, r²SCAN single point (24 atoms, 24 k-points): 20 s on 4 vCPUs (AMD EPYC).", "Our DFT code, HSE06 single point (24 atoms, 16 k-points): 74 s on 16 vCPUs (AMD EPYC).", "Our DFT code, r²SCAN single point with band energies (24 atoms, 54 k-points, bands at 4 k-points): 30 s on 4 vCPUs (AMD EPYC).", "Our DFT code, r²SCAN DFPT Γ-point phonons, permittivity and Born charges with their ground state (24 atoms, 24 k-points, further k-points of its own for the field's response): 79 s on 16 vCPUs (AMD EPYC).", "pydefect, finite-size charge corrections, 21 runs: 2 to 3 s each on 4 vCPUs (AMD EPYC), summing to 51 s.", "Its runs, timed or not, include those on the perfect crystal, and the semilocal search for the defect's structures."]}}